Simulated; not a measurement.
{"film": "amorphous In–Zn oxide (In:Zn = 2:1)", "defect": "one N in place of an O", "series": "N atoms in place of O in amorphous In–Zn oxide (In:Zn = 2:1), from site to site", "method": "Plane-wave PAW DFT in our DFT code, at the one k-point (¼, ¼, ¼) and at the film's own fixed lattice. r²SCAN found the structures, with the middle of a smooth cutoff at 330 eV in the searches and then at 540 eV. HSE06, DD-PBE0 and HISS are single points at those structures, at 510 eV. DD-PBE0 has 1/ε∞ = 0.246 of exact exchange, by the film's calculated ε∞, and HISS is a double range-separated hybrid. An even number of electrons was relaxed without spin, and then tested for a lower magnetic state in r²SCAN, but not in the hybrids. \"HSE06, relaxed\" is no single point, but has each structure converged again in HSE06. At each charge DFT relaxed starting structures about the site. Where a first round of those gave a form of the wanted sort, with an even number of electrons, a learned potential proposed more. The lowest form of that sort was taken, which needn't be the lowest in the cell. Where hops were searched, it then settled, step by step, into any lower minimum that it reaches with its charge kept, either over less than 0.2 eV or, if that minimum is no hop away, by a way no higher than its lowest hop. The film wasn't annealed about it. At −1 it's the ion N³⁻ at the chosen O's site, or within 2.5 Å of it. At 0 that N has one hole, and at +1 it's bonded to a neighbouring O, wherever the two then lie. A lone N with two holes, or one that is bonded to several O, wasn't searched. A single hole counts as trapped if two atoms have at least 0.45 of its spin in r²SCAN, by Hirshfeld's moments. r²SCAN tends to spread a hole, and to distort the film too little about it. It may find none where a hybrid would, and the hybrids' single points may bind one too weakly. That, or a missed form, would make the correlation energy U too low. A formation energy has the Fermi level at the same method's conduction edge, counts N from ½N₂ and O from ½O₂ at rest, and has Kumagai and Oba's correction for a charge's images. A level (q/q′) is the Fermi level at which those charges' lowest forms tie. Unless they say otherwise, levels are counted from the same method's conduction edge in the perfect cell, with its atoms at rest, so a positive one is in the band. The valence edge is that cell's highest filled level, and a level under it means that the holes would rather be in the band. Two charges' forms may lie at different places, and what is calculated from both then includes the energy of that move. The edges are from a 2×2×2 mesh through Γ. Electrons that spread over more than a quarter of the atoms are the band's, and give no value. Atoms' charges and spins, lengths and harmonic wavenumbers are r²SCAN's, the last with all but the defect's own atoms held. A free energy adds the ideal gases, those atoms' modes and an O₂'s spin states, less the chosen O's three modes for each O of the film that those atoms include or replace, and no other change in the film's vibrations or edges. To see whether the glass itself had relaxed, each of r²SCAN's forms was undone and relaxed, which can miss a gain. A form one hop away wasn't, and may include one. It's the end of a hop that was recorded, and others may end lower. In, Ga and Zn count as bonded to O, F or N within 2.65, 2.35 and 2.5 Å, and to Cl within 0.35 more. Two anions are bonded within 2.1 Å, or 2.3 with Cl. A metal's count of O leaves out an added O₂. Its bond to O is broken or made if it passes that length by 0.15 Å on both sides. Coordinates are in Å from the middle of the defect's anions, or from the O that has most of a lone hole, as are a form's distances to the chosen site and to other forms. The film's change leaves out any atom that is added or taken out, with its bonds.", "film's_making": "The film is modelled by 8 cubic, periodic and stoichiometric cells of 168 atoms, with no surface and no hydrogen of their own. A learned potential cooled each from a melt, at 30 K/ps from 1,900 to 700 K, at no pressure. Most compositions were cooled more slowly, but those like this one then tend to crystallise. r²SCAN relaxed the cells to zero pressure, though a cube keeps a shear stress of about 1 GPa, and aged them: it put a vacancy (neutral, and +2) or a proton at each O, or a hydride beside each metal atom, relaxed, undid that and relaxed again, and kept any form that was over 0.04 eV lower with no O–O or metal–metal bond. A wider search can still find lower ones. A sputtered or ALD film isn't made so, and its structure may differ.", "known_errors": "At 30 sites of ten such defects in three compositions, r²SCAN's search was repeated with up to twice the starts and other random shakes. Of their 55 forms, 51 kept their energy within 0.05 eV. The other four differed by 0.3 to 0.5 eV (20 to 35% of r²SCAN's mean gap), two each way, so a search can miss a lower form. In cells four times as large, relaxed again in r²SCAN at the lower cutoff and with no new search, 55 formation energies moved by 0.13 eV, and 39 levels by 0.12 (root mean squares; both about 9% of that gap). Those of charged added O, of two holes and of two trapped electrons moved by up to 0.5. At the same structures, 16 r²SCAN levels differed in VASP by 0.04 eV, and 47 formation energies by 0.08 (root mean squares; 3 and 6% of that gap). From each method's conduction edge, 27 two-electron levels of added O, and of N, F or Cl in an O's place, lay on average 0.60 eV higher in r²SCAN than in the RPA with G₀W₀'s edge, and 0.42 higher in HSE06 (20 and 14% of G₀W₀'s gap). DD-PBE0's and HISS's differed from the RPA's by 2 and 4% of it (root mean squares).", "lab_check": "No energy or level of this defect in an amorphous film was compared with a measurement, so those and their trends with composition are unchecked. In crystals, the enthalpies of making Zn₃N₂, GaN and InN from their metals' oxides and N₂, with O₂ given off, were compared with measured ones, at 298 K and with r²SCAN's harmonic modes. HSE06's were 8% too low (0.39 eV for each N; a root mean square), which misses our bar of 0.2 eV, DD-PBE0's 8%, r²SCAN's 6% and HISS's 3%. HSE06's changes between metals were off by 22% of the measured changes, within our bar of 50%. In crystalline ZnO, the (0/−1) level's depth under the conduction edge was compared with a measured optical threshold. HSE06's was 45% too shallow (0.95 eV), which misses our bar of 0.3 eV, r²SCAN's 72%, DD-PBE0's 30% and HISS's 27%, though a threshold can overstate a level's depth. There HSE06 puts most of the neutral form's hole on N, as is observed. The level's change between oxides is unchecked. HSE06's gap of amorphous InGaZnO₄ is 21% under measured ones, and DD-PBE0's and HISS's are 8 to 9% over.", "cell": {"atoms": "In48 Zn24 O96", "side_Å": 13.03, "film's_density_g/cm³": 6.48}, "site": "cell 3, site 147 (In3Zn), an O that was chosen at random, apart from its cell's others", "that_O_in_the_perfect_film": {"its_metals_(and_how_many_O_each_has)": "In at 2.09 Å (5 O), In at 2.22 Å (6 O), In at 2.25 Å (6 O), Zn at 2.47 Å (4 O)", "Bader_charge_e": -1.28, "electron's_potential_energy_over_the_mean_at_O_eV": -0.12, "atoms_within_3.5_Å_of_it_xyz": "O 0.00 0.00 0.00; In 0.14 -1.75 1.14; In 2.19 0.06 -0.35; In -0.32 2.10 0.74; Zn -2.28 0.18 -0.93; O -1.56 1.92 -1.04; O 1.41 1.60 -1.79; In -0.13 -1.38 -2.49; O 2.11 -1.16 1.64; O -0.19 -2.86 -0.69; O 1.00 1.55 2.45; O 1.93 -1.11 -2.15; O -1.49 -1.47 2.41; O -2.31 -1.40 -1.96"}, "cell's_gap_eV": {"r²SCAN": 0.89, "HSE06": 1.87, "DD-PBE0": 2.52, "HISS": 2.75, "HSE06, relaxed": 1.94}, "calculated_static_permittivity_in_the_correction": 14.2, "charges": [{"charge": "+1", "starting_structures": "33", "it_is": "N bonded to an O", "bonds": ["O–N at 1.486 Å"], "its_anions": [{"atom": "O", "its_metals_(and_how_many_O_each_has)": "Zn at 1.99 Å (4 O), In at 2.26 Å (6 O), In at 2.27 Å (6 O)", "Bader_charge_e": -0.91}, {"atom": "N", "its_metals_(and_how_many_O_each_has)": "In at 2.13 Å (4 O), In at 2.22 Å (5 O), In at 2.29 Å (4 O)", "Bader_charge_e": -0.83}], "from_the_chosen_site_Å": 0.75, "film's_change": {"furthest_move": "O by 1.75 Å", "move_over_0.5_Å": "5 O, 1 Zn and 1 In", "bonds_broken": "6 In–O", "bonds_made": "3 In–O and 2 Zn–O"}, "atoms_within_3.5_Å_xyz": "O -0.35 0.04 -0.65; N 0.35 -0.04 0.65; In 0.02 1.80 1.68; Zn -2.32 -0.22 -0.80; In 2.52 -0.19 0.20; In 0.17 -1.72 -2.00; O 1.92 1.31 -1.33; In 0.50 -2.13 1.58; In -0.01 1.63 -2.23; O 0.05 -3.02 -0.25; O 2.27 -1.42 -1.60; O -3.17 0.10 0.87; O -2.14 -1.89 -1.67", "its_own_atoms'_wavenumbers_cm⁻¹": [832, 595, 521, 417, 357, 342], "formation_energy_eV": {"r²SCAN": 3.75, "HSE06": 3.64, "DD-PBE0": 3.94, "HISS": 4.08, "HSE06, relaxed": 3.65}, "of_which_the_images'_correction_in_r²SCAN_eV": 0.07, "to_add_for_a_free_energy_eV": {"against": "1 bar of N₂ and 0.2 bar of O₂"}}, {"charge": "0", "starting_structures": "8, of which 1 shared their charge with a band, or had no bond to hold it and 4 spread the hole over many atoms", "its_anions": [{"atom": "N", "its_metals_(and_how_many_O_each_has)": "In at 2.11 Å (4 O), In at 2.15 Å (5 O), In at 2.16 Å (5 O)", "Bader_charge_e": -1.14, "spin": 0.76}], "atoms_with_at_least_0.1_of_the_hole's_spin": [{"atom": "N", "its_metals_(and_how_many_O_each_has)": "In at 2.11 Å (4 O), In at 2.15 Å (5 O), In at 2.16 Å (5 O)", "Bader_charge_e": -1.14, "spin": 0.76, "is_the_defect's_own_atom": true}], "from_the_chosen_site_Å": 0.36, "film's_change": {"furthest_move": "Zn by 0.17 Å"}, "atoms_within_3.5_Å_xyz": "N 0.00 0.00 0.00; In -0.01 -1.92 0.89; In -0.51 2.02 0.54; In 2.06 -0.06 -0.64; O -1.72 1.72 -1.32; O 1.96 -1.37 1.49; O 0.83 1.46 2.30; O 1.24 1.47 -2.11; Zn -2.60 0.07 -1.28; O -0.37 -2.98 -0.98; O -1.67 -1.63 2.15; O 1.73 -1.25 -2.45; In -0.31 -1.56 -2.84; O -1.95 1.76 2.29", "formation_energy_eV": {"r²SCAN": 4.7, "HSE06": 4.71, "DD-PBE0": 4.72, "HISS": 4.74, "HSE06, relaxed": 4.7}}, {"charge": "−1", "starting_structures": "41", "it_is": "a nitride ion", "its_anions": [{"atom": "N", "its_metals_(and_how_many_O_each_has)": "Zn at 2.05 Å (3 O), In at 2.18 Å (4 O), In at 2.18 Å (4 O), In at 2.24 Å (5 O)", "Bader_charge_e": -1.53}], "from_the_chosen_site_Å": 0.29, "film's_change": {"furthest_move": "O by 1.25 Å", "move_over_0.5_Å": "4 O", "bonds_broken": "5 In–O", "bonds_made": "3 In–O and 1 Zn–O"}, "atoms_within_3.5_Å_xyz": "N 0.00 0.00 0.00; Zn -1.90 -0.02 -0.77; In -0.15 1.86 1.13; In 0.23 -1.87 1.11; In 2.22 -0.09 -0.33; O 1.69 1.44 -1.89; In -0.05 -1.57 -2.53; O 2.20 -1.35 1.68; O -0.02 -3.05 -0.68; O -2.04 1.59 -1.85; O 1.18 1.35 2.73; O 2.04 -1.26 -2.22; O -1.35 -1.72 2.44; O -2.17 -1.63 -1.91; In -0.21 1.88 -2.76; O -3.37 0.20 0.46", "its_own_atoms'_wavenumbers_cm⁻¹": [529, 490, 396], "formation_energy_eV": {"r²SCAN": 4.05, "HSE06": 3.75, "DD-PBE0": 3.48, "HISS": 3.53, "HSE06, relaxed": 3.72}, "of_which_the_images'_correction_in_r²SCAN_eV": 0.06, "to_add_for_a_free_energy_eV": {"against": "1 bar of N₂ and 0.2 bar of O₂", "100 °C": -0.05}}], "between_the_charges'_forms_in_r²SCAN_Å": {"+1 and 0": 1.0, "+1 and −1": 0.6, "0 and −1": 0.5}, "levels_from_the_conduction_edge_eV": {"(+1/−1)": {"r²SCAN": 0.15, "HSE06": 0.06, "DD-PBE0": -0.23, "HISS": -0.28, "HSE06, relaxed": 0.03}, "(+1/0)": {"r²SCAN": 0.95, "HSE06": 1.07, "DD-PBE0": 0.77, "HISS": 0.67, "HSE06, relaxed": 1.05}, "(0/−1)": {"r²SCAN": -0.66, "HSE06": -0.96, "DD-PBE0": -1.23, "HISS": -1.22, "HSE06, relaxed": -0.98}}, "those_levels_over_the_valence_edge_eV": {"(+1/−1)": {"r²SCAN": 1.04, "HSE06": 1.93, "DD-PBE0": 2.29, "HISS": 2.48, "HSE06, relaxed": 1.97}, "(+1/0)": {"r²SCAN": 1.84, "HSE06": 2.94, "DD-PBE0": 3.29, "HISS": 3.42, "HSE06, relaxed": 2.99}, "(0/−1)": {"r²SCAN": 0.23, "HSE06": 0.92, "DD-PBE0": 1.29, "HISS": 1.53, "HSE06, relaxed": 0.96}}, "correlation_energy_U,_the_second_electron's_level_less_the_first's_eV": {"r²SCAN": -1.61, "HSE06": -2.03, "DD-PBE0": -2.01, "HISS": -1.88, "HSE06, relaxed": -2.03}, "stablest_of_these_charges_at_the_conduction_edge,_before_any_hop": {"r²SCAN": "+1", "HSE06": "+1", "DD-PBE0": "−1", "HISS": "−1", "HSE06, relaxed": "+1"}, "those_methods_agree_on_it": false, "formation_energy_of_this_site's_bare_vacancy,_before_any_settling_elsewhere,_by_charge_eV": {"+2": {"r²SCAN": 1.24, "HSE06": 1.18, "DD-PBE0": 1.78, "HISS": 2.02, "HSE06, relaxed": 1.24}, "0": {"r²SCAN": 3.07, "HSE06": 2.69, "DD-PBE0": 2.72, "HISS": 3.02, "HSE06, relaxed": 2.63}}, "energy_of_filling_it_from_½N₂,_with_electrons_at_the_conduction_edge_eV": {"from charge 0 to −1": {"r²SCAN": 0.97, "HSE06": 1.06, "DD-PBE0": 0.77, "HISS": 0.51, "HSE06, relaxed": 1.09}, "from charge +2 to −1": {"r²SCAN": 2.8, "HSE06": 2.57, "DD-PBE0": 1.71, "HISS": 1.51, "HSE06, relaxed": 2.48}}, "notes": ["At charge −1, the film doesn't go back once the defect is undone, but in r²SCAN stays 0.09 eV over where it began."], "note_on_the_runs": "A run of rough relaxations has up to four, with the time of all and the steps of the longest.", "run_times": ["rough r²SCAN relaxations of a search, in our DFT code, 46 runs (168 atoms): 55 to 2,369 s each on 4 vCPUs (AMD EPYC, Intel Xeon).", "relaxations with a learned potential, and not DFT, 2 runs (168 atoms): 6 s each on one shared H100.", "r²SCAN relaxation and single point, in our DFT code, 6 runs (168 atoms): 200 to 736 s each on 8 vCPUs (AMD EPYC, Intel Xeon).", "single points in HSE06, DD-PBE0, HISS, with the search for lower states, in our DFT code, 3 runs (168 atoms): 42 to 113 s each on one H100.", "HSE06 relaxation and single point, in our DFT code, 3 runs (168 atoms): 23 to 45 s each on one H100.", "r²SCAN force constants by finite differences, in our DFT code, 3 runs (168 atoms): 161 to 907 s each on 8 vCPUs (AMD EPYC, Intel Xeon).", "the molecule N₂ in each method, with its modes, in our DFT code (2 atoms): 221 s on 8 vCPUs (AMD EPYC 9755).", "the molecule O₂ in each method, in our DFT code (2 atoms): 246 s on 8 vCPUs (AMD EPYC).", "single points in HSE06, DD-PBE0, HISS, with the search for lower states, in our DFT code (168 atoms): 38 s on one H200.", "HSE06 relaxation and single point, in our DFT code (168 atoms): 24 s on one H200.", "single points in r²SCAN, HSE06, DD-PBE0, HISS, with the search for lower states, in our DFT code (168 atoms): 136 s on one H200.", "single points in HSE06, with the search for lower states, in our DFT code (168 atoms): 44 s on one H200."]}